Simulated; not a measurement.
{"fragment": "SiFI3", "formula": "SiFI3", "face": "CsCl-type RuSi(110)", "about": "Part of a network of reactions for the thermal atomic layer deposition of RuSi on itself. The slab was cut from the crystal at rev-vdW-DF2's lattice (a = 2.931 Å), and is 6.3 Å thick, with its lowest 50% of atoms held and Ru and Si outermost. In rev-vdW-DF2 it had the lowest surface energy of 8 endings of 5 low-index faces that aren't polar, each in its smallest cell, at chemical potentials midway between those of the film's equilibria with its two neighbouring solids. In rev-vdW-DF2's tests of this slab with Cl, CO and an adatom, a finer k-mesh than the energies' moved an energy of adsorption by up to 0.03 eV (1.5%), a wider cell (where the site was the same) by 0.02 eV (1.1%), and more held layers by 0.04 eV (2.2%), where the percentages are of those energies' mean size. The film is taken to be this form of the crystal, though it may grow in another, or be amorphous.", "method": "Plane-wave PAW DFT. rev-vdW-DF2 made the structures and vibrations, from starts that learned potentials proposed, and r²SCAN+rVV10, optB88-vdW and RPBE are single points on those structures. optB88-vdW is close kin to rev-vdW-DF2, so their agreement shows little, and RPBE has no dispersion, so it binds large fragments too weakly. A star marks what is adsorbed. Each fragment is alone in its cell on a clean face, where a film that grows is crowded and rough. Energies are electronic, with no zero-point energy unless they say so. The slab is Ru32Si32, with its lowest 32 atoms held, in a cell of 0.97 nm² by 25 Å, with a dipole correction. Its k-mesh is 2×2 shifted for structures and 3×3 for energies, which are extrapolated from a Gaussian smearing of 0.2 eV. Each energy had a search for lower electronic states. rev-vdW-DF2's also tested for a magnet, and the other methods have spin only where it found one. Free molecules and solids were relaxed in rev-vdW-DF2 too, in cells and meshes of their own, and each method has one cutoff for them and the slab. Atoms count as bonded within 1.22 times the sum of their covalent radii plus 0.1 Å, and hollows of different stacking aren't told apart. Wavenumbers are with the slab held still, so by the reduced mass the stretch of a bond to one of its atoms is too low, by up to about half where that atom is much the lighter.", "search": "The learned potential PET-MAD relaxed 112 starts, which were made by bringing the free molecule down onto the face, so a form that lies behind a barrier isn't among them. It then tried 96 changes to the lowest. Another learned potential relaxed 144 more starts. DFT relaxed 5 of the proposed structures.", "known_errors": ["Against 9 binding energies of H, O and small molecules on Ru, Rh and Ir, derived from measurements, the mean absolute error was 0.33 eV (29% of the mean size) in rev-vdW-DF2, 0.49 (43%) in r²SCAN+rVV10, 0.33 (29%) in optB88-vdW and 0.29 (25%) in RPBE. In rev-vdW-DF2, all of them were too strong. RPBE's error is mostly that of NH₃ and two alkanes, which it binds too weakly or not at all. In rev-vdW-DF2, 7 differences between them of over 0.2 eV (0.61 on average) were 25% off, and 100% had the right sign. So rev-vdW-DF2 missed our pass mark (0.2 eV and 25%, with differences under 50% off and 85% right in sign). Trends between faces are barely tested. No measured case had a halogen, a precursor or a large ligand, or was on Mo or a compound.", "A random 75 early fragments were searched again, about three times as hard and from another seed. In rev-vdW-DF2 that found a state over 0.1 eV lower (3% of a mean formation energy) in 6 of them, by at most 0.8 eV. The larger ones among them had had about 50 to 65 starts on PET-MAD, where later ones have 112."], "first_starts_that_became_something_else_on_PET-MAD": {"SiFI2* + I*": 10, "SiFI* + 2 I*": 1}, "adsorption_energy_eV": {"reaction": "SiFI3(g) → SiFI3*", "rev-vdW-DF2": -1.13, "r²SCAN+rVV10": -1.2, "optB88-vdW": -1.13, "RPBE": 0.27, "range": "1.47 eV, 158% of their mean size (0.07 eV without RPBE)", "signs": "differ, but only by RPBE's"}, "formation_energy_eV": {"reaction": "HF(g) + SiH4(g) + 3 HI(g) → SiFI3* + 4 H2(g)", "rev-vdW-DF2": -4.29, "r²SCAN+rVV10": -4.53, "optB88-vdW": -4.4, "RPBE": -2.54, "range": "1.99 eV, 51% of their mean size (0.24 eV without RPBE)", "signs": "agree"}, "desorption": {"about": "Whole, by detailed balance with an ideal gas, assuming that every collision sticks with no barrier, on 15 sites a nm². It may react sooner. The adsorbate's atoms vibrate harmonically on a rigid slab, with imaginary modes and those under 50 cm⁻¹ raised to that, which understates the entropy of what is loosely bound.", "°C": [200, 300, 400], "rev-vdW-DF2_zero_point_change_on_adsorbing_eV": 0.01, "free_energy_of_adsorption_at_10_Pa_eV": {"rev-vdW-DF2": [0.22, 0.49, 0.75], "r²SCAN+rVV10": [0.14, 0.41, 0.68], "optB88-vdW": [0.22, 0.48, 0.75]}, "log10_rate_constant_per_s": {"rev-vdW-DF2": [6.0, 7.9, 9.2], "r²SCAN+rVV10": [5.1, 7.2, 8.6], "optB88-vdW": [5.9, 7.8, 9.1], "range": [0.9, 0.7, 0.6]}, "unbound_at_this_structure_or_too_weakly_bound_for_a_rate_in": ["RPBE"]}, "in_rev-vdW-DF2": {"bonded": "I to 1 Ru (×2)", "bonds_to_the_slab_Å": {"I3–Ru(s)": [2.81], "I4–Ru(s)": [2.81]}, "own_bonds_Å": {"F1–Si2": 1.6, "Si2–I3": 2.52, "Si2–I4": 2.52, "Si2–I5": 2.44}, "bader_charge_e": 0.08, "bader_charges_e": {"F1": -0.85, "Si2": 1.82, "I3": -0.24, "I4": -0.24, "I5": -0.4}, "work_function_eV": {"clean": 5.14, "with_it": 4.57}, "d_band_centre_of_the_bonded_atoms_when_clean_eV": -1.33, "largest_move_of_a_slab_atom_Å": 0.1, "wavenumbers_cm-1": "17 22 25 29 60 64 77 77 102 139 152 182 348 388 844", "poses_and_their_eV_above_it_on_the_structures_mesh": [["I to 1 Ru (×2)", 0.0], ["I to 1 Ru (×2)", 0.07]], "structure_Å": "F1 0.00 0.00 5.35; Si2 0.38 -0.27 3.82; I3 0.76 1.97 2.70; I4 -1.60 -1.37 2.70; I5 2.37 -1.67 3.68; Ru(s) 0.55 1.43 -0.05; Ru(s) -1.16 -1.00 -0.05"}, "doubts": ["Some of these results are doubtful; see the notes after them."], "notes_on_the_results": {"doubts": ["In DFT 1 of its 5 starts didn't stay whole, and the lowest of those became SiFI2* + I*, so this minimum may be a high and short-lived one, whose energy is no guide to how strongly the face binds it."]}, "run_times": ["a search for a fragment's poses with the learned potential PET-MAD (69 atoms): 655 s on 16 vCPUs (Intel Xeon).", "relaxations with a learned potential, and not DFT (69 atoms): 18 s on one shared H100.", "rev-vdW-DF2 relaxation of a slab, 6 runs (64 to 69 atoms): 22 to 194 s each on 16 vCPUs (AMD EPYC, Intel Xeon).", "rev-vdW-DF2 single point on a slab, with a search for lower electronic states, 3 runs (64 to 69 atoms): 13 to 236 s each on 16 vCPUs (AMD EPYC).", "r²SCAN+rVV10 single point on a slab, with a search for lower electronic states, 2 runs (64 to 69 atoms): 79 to 83 s each on 16 vCPUs (AMD EPYC).", "optB88-vdW single point on a slab, with a search for lower electronic states, 2 runs (64 to 69 atoms): 22 to 36 s each on 16 vCPUs (AMD EPYC, Intel Xeon).", "RPBE single point on a slab, with a search for lower electronic states, 2 runs (64 to 69 atoms): 19 to 37 s each on 16 vCPUs (AMD EPYC).", "rev-vdW-DF2 force constants of an adsorbate by finite differences in the DFT code (69 atoms): 254 s on 16 vCPUs (AMD EPYC)."]}